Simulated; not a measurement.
{"formula": "Sc6PtAl3", "space_group": "P2_1/m", "property": "electric field gradients and quadrupole couplings", "method": {"name": "r²SCAN", "program": "dft", "known_error": "These runs use the DFT code's usual PAW data, as the ground state did."}, "notes": ["The gradients are for atoms at rest. Vzz is the tensor's principal value of largest size. A coupling is the size of eQVzz/h, for the isotope's tabulated quadrupole moment Q (Stone, IAEA, INDC(NDS)-0833, 2021). A site's number counts its element's sites in the structure's order.", "Spin–orbit coupling is left out, which can move the gradients at and beside Pt. In our tests it moved some heavy elements' by next to nothing, and Bi's in Bi₂Se₃ by over half.", "We haven't compared a gradient at Pt with measurement, so the known error doesn't cover it.", "The gradients are those of the magnetic state, whose order, uneven filling of the orbitals or slight distortion can give a site a gradient or an asymmetry that the structure's symmetry forbids. Where it makes a site's atoms differ, the largest is given. An NQR line leaves out the hyperfine field of that order, which would split it."], "caution": "Some of these results are doubtful; see the notes after them.", "structure": {"cell": {"a": 8.341, "b": 4.82, "c": 10.551, "beta": 109.37}, "sites": [["Sc", "2e", 0.0408, 0.25, 0.4195], ["Sc", "2e", 0.2609, 0.25, 0.0021], ["Sc", "2e", 0.3617, 0.25, 0.3381], ["Sc", "2e", 0.4019, 0.25, 0.6353], ["Sc", "2e", 0.6565, 0.25, 0.1929], ["Sc", "2e", 0.8309, 0.25, 0.834], ["Pt", "2e", 0.5513, 0.25, 0.9103], ["Al", "2e", 0.0996, 0.25, 0.7148], ["Al", "2e", 0.7292, 0.25, 0.5273], ["Al", "2e", 0.976, 0.25, 0.127]], "relaxed_in": "r²SCAN", "starting_structure": "a calculated one from the Alexandria database"}, "values": {"sites": {"Sc1": {"Vzz_1e21_V_per_m2": 0.78, "asymmetry": 0.78, "isotope": "45Sc", "quadrupole_coupling_size_MHz": 4.17, "highest_NQR_line_MHz": 0.835}, "Sc2": {"Vzz_1e21_V_per_m2": 1.48, "asymmetry": 0.25, "isotope": "45Sc", "quadrupole_coupling_size_MHz": 7.85, "highest_NQR_line_MHz": 1.67}, "Sc3": {"Vzz_1e21_V_per_m2": -1.66, "asymmetry": 0.93, "isotope": "45Sc", "quadrupole_coupling_size_MHz": 8.84, "highest_NQR_line_MHz": 1.72}, "Sc4": {"Vzz_1e21_V_per_m2": -3.08, "asymmetry": 0.1, "isotope": "45Sc", "quadrupole_coupling_size_MHz": 16.4, "highest_NQR_line_MHz": 3.51}, "Sc5": {"Vzz_1e21_V_per_m2": -0.52, "asymmetry": 0.88, "isotope": "45Sc", "quadrupole_coupling_size_MHz": 2.75, "highest_NQR_line_MHz": 0.541}, "Sc6": {"Vzz_1e21_V_per_m2": -2.6, "asymmetry": 0.7, "isotope": "45Sc", "quadrupole_coupling_size_MHz": 13.8, "highest_NQR_line_MHz": 2.81}, "Pt": {"Vzz_1e21_V_per_m2": 7.73, "asymmetry": 0.22, "Vzz_axis": "at 32° to its shortest bond (to Sc)"}, "Al1": {"Vzz_1e21_V_per_m2": -1.44, "asymmetry": 0.9, "isotope": "27Al", "quadrupole_coupling_size_MHz": 5.11, "highest_NQR_line_MHz": 1.37}, "Al2": {"Vzz_1e21_V_per_m2": -1.94, "asymmetry": 0.27, "isotope": "27Al", "quadrupole_coupling_size_MHz": 6.86, "highest_NQR_line_MHz": 2.03}, "Al3": {"Vzz_1e21_V_per_m2": -0.93, "asymmetry": 0.43, "isotope": "27Al", "quadrupole_coupling_size_MHz": 3.28, "highest_NQR_line_MHz": 0.953}}}, "ground_state": {"method": "r²SCAN", "program": "dft", "energy_above_hull_meV_per_atom": 65, "magnetic_order": "ferromagnetic", "kind_of_order_is_decided_in_this_method": false}, "notes_on_the_results": {"notes": ["By Löwdin's projections in the DFT code, Pt's d orbitals hold 8.97 electrons, and dxy + dx²−y² − (dxz + dyz)/2 − dz² is +0.02, with z along the axis of Vzz. These counts move charge from anions to cations, so they compare only between sites with like neighbours, and to about 0.03 electron. A positive imbalance makes Vzz more positive, but uneven p orbitals, which aren't counted, often outweigh it.", "The gradient at Pt is what is left of large parts that cancel.", "At Sc1, Sc2, Sc3, Sc4, Sc5, Sc6, Al1, Al2 and Al3, a coarser mesh of k-points may change the gradient by up to a quarter, or by 0.04 × 10²¹ V/m² where it is small.", "Where the asymmetry is near 1, Vzz's sign and axis say little.", "The remaining notes are on the crystal's structure and ground state.", "The magnetic order is undecided, since the lowest states are too close to rank with confidence. DFT often gives a metal weak moments that the real one lacks, so this one's may not be real."]}, "run_times": {"this_property": ["r²SCAN single point with electric field gradients (20 atoms, 480 k-points, spin-polarised): 5.8 min on 16 vCPUs (Intel Xeon).", "r²SCAN single point with electric field gradients on a coarser k-mesh as a check (20 atoms, 200 k-points, spin-polarised): 3.5 min on 16 vCPUs (Intel Xeon).", "r²SCAN single point (20 atoms, 240 k-points, spin-polarised): 94 s on 16 vCPUs (AMD EPYC).", "Together these used 2.9 vCPU-hours."]}}